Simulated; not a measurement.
{"formula": "AgB2AsO6", "space_group": "C2/c", "property": "band gap", "method": {"name": "HSE06, without phonons or spin–orbit coupling, but for the values that name the coupling", "program": "dft", "known_error": "In our tests on 80 compounds of Cu or Ag, HSE06 missed the measured gap by 0.35 eV on average, and was usually too narrow."}, "notes": ["Coordinates of k are in the reciprocal axes of the conventional cell."], "structure": {"cell": {"a": 10.097, "b": 10.726, "c": 4.6, "beta": 110.75}, "sites": [["Ag", "4e", 0, 0.0687, 0.25], ["B", "8f", 0.1917, 0.4544, 0.07], ["As", "4e", 0, 0.7279, 0.25], ["O", "8f", 0.0833, 0.3743, 0.0543], ["O", "8f", 0.118, 0.1905, 0.6572], ["O", "8f", 0.2398, 0.4686, 0.824]], "relaxed_in": "r²SCAN+rVV10", "starting_structure": "a calculated one from the Alexandria database"}, "values": {"band_gap_eV": 3.41, "gap_type": "indirect", "valence_top_at": "zone-boundary point k = (0, 1, 0)", "conduction_bottom_at": "Γ", "least_direct_gap_eV": 3.45, "least_direct_gap_at": "Γ", "band_gap_with_spin_orbit_eV": 3.39}, "ground_state": {"method": "r²SCAN+rVV10", "program": "dft", "energy_above_hull_meV_per_atom": 105, "band_gap_eV": 2.17, "magnetic_order": "none"}, "notes_on_the_results": {"notes": ["The gap with spin–orbit coupling is HSE06's, less the 0.02 eV that the coupling takes from the gap in r²SCAN on this structure."]}, "run_times": {"this_property": ["HSE06 single point with band energies (20 atoms, 45 k-points, bands at 5 k-points): 24 s on 16 vCPUs (Intel Xeon).", "r²SCAN single point (20 atoms, 45 k-points): 10 s on 4 vCPUs (AMD EPYC).", "r²SCAN single point (20 atoms, 200 k-points): 10 s on 16 vCPUs (AMD EPYC).", "r²SCAN single point with band energies (20 atoms, 45 k-points, bands at 95 k-points): 10 s on 16 vCPUs (AMD EPYC).", "r²SCAN single point with band energies (20 atoms, 45 k-points, bands at 10 k-points): 11 s on 4 vCPUs (AMD EPYC).", "r²SCAN+SOC single point with band energies (20 atoms, 45 k-points, with a search for the band edges over many further k-points): 13 s on 16 vCPUs (AMD EPYC).", "Together these used 17 vCPU-minutes.", "Of these, the runs added for a study of the band edges with spin–orbit coupling (methods run: r²SCAN, r²SCAN+SOC) used 10 vCPU-minutes.", "A calculation may also rest on runs that weren't added for it."]}}